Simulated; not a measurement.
{"formula": "FrPd2O3", "space_group": "R-3m", "property": "refractive index and optical absorption", "method": {"name": "r²SCAN by independent particles, moved to HSE06's gap, without excitons, local fields, phonons or spin–orbit coupling", "program": "dft", "known_error": "In our tests on 54 crystals with direct gaps over 1.2 eV, it missed the refractive index measured below the gap by 3% on average, while Abbe numbers were about a quarter too high, and absorption near the edge was often only half the measured."}, "notes": ["The onsets share the error of HSE06's gap. We have no test on such crystals, and in our tests on nine compounds of Pd, Pt or Ir without moments, none an oxide, fluoride or chloride, HSE06 missed the measured gap by 0.3 eV on average, either way.", "Coordinates of k are in the reciprocal axes of the conventional cell.", "The remaining notes are on the crystal's structure and ground state.", "Nearly all the compounds of Fr from which the hull is built are copies of like elements' compounds, so a missing competing phase is likelier than usual.", "With spin–orbit coupling a gap in r²SCAN is usually too narrow, so it needn't be nearer the real one than the gap without."], "caution": "Some of these results are doubtful; see the notes after them.", "values": {"refractive_index_at_long_wavelengths": 2.31, "electronic_permittivity": 5.36, "refractive_index_at_589_nm": 2.58, "refractive_index_at_589_nm_by_polarisation": {"across c": 2.77, "along c": 2.17}, "birefringence_at_long_wavelengths": 0.412, "birefringence_at_589_nm": 0.599, "abbe_number": null, "onset_of_direct_absorption_at_1_per_μm_eV": 2.19, "onset_above_band_gap_eV": 0.28, "onset_of_direct_absorption_at_10_per_μm_eV": 2.77, "direct_absorption_at_589_nm_per_μm": 0, "efficiency_of_an_ideal_solar_cell_0.5_μm_thick_by_direct_absorption_percent": 13.0}, "structure": {"cell": {"a": 6.242, "c": 20.628}, "sites": [["Fr", "6c", 0, 0, 0.1715], ["Pd", "3a", 0, 0, 0], ["Pd", "9e", 0.5, 0, 0], ["O", "18h", 0.1659, 0.8341, 0.7132]], "relaxed_in": "r²SCAN", "starting_structure": "a guess, made by putting other elements into another crystal's structure, with its cell estimated from like compounds, by learned potentials and a fit to DFT's volumes"}, "ground_state": {"method": "r²SCAN", "program": "dft", "energy_above_hull_meV_per_atom": 0, "magnetic_order": "none"}, "notes_on_the_results": {"notes": ["Every transition is moved up by 1.26 eV, which makes the least direct gap 2.18 eV, as in HSE06. The band gap in HSE06 is 1.91 eV, and without phonons nothing is absorbed between the two.", "The transition across r²SCAN's least direct gap, at the zone-boundary point k = (0, 0, 1.5), is forbidden or nearly so: its Kane energy 2|p|²/m is under 0.01 eV. No transition at that point up to 3.0 eV higher has a mean Kane energy of 1 eV.", "The polarisations' onsets lie close together: their spread, from where one reaches 1 per μm to where all do, is 0.01 eV.", "Up to 9 eV, the mean ε₂, smoothed by 0.1 eV, has 6 peaks, of which the lowest in energy and the most prominent are 0.72 at 2.3 eV, 6.1 at 4.0 eV, 8.4 at 5.1 eV and 5.7 at 6.6 eV.", "The mean index rises by 0.1804 from 656 to 486 nm, for an Abbe number of 8.8, which doesn't count, since the crystal absorbs at or near those wavelengths.", "Sunlight (AM1.5G) offers 16.7 mA/cm² above the band gap of 1.91 eV, of which a film 500 nm thick on a mirror, with no reflection at its front, absorbs 8.9 by direct transitions. With only the radiative loss of a perfect absorber with that gap, a film's efficiency would be 13.0%. That is as uncertain as the absorption near the edge.", "The shift exceeds the gap that it corrects, so the strength of the absorption near the edge is uncertain.", "Spin–orbit coupling, which is left out, narrows the least direct gap by 0.13 eV, and may move the onsets by as much. The absorption at 589 nm could then be much stronger.", "The remaining notes are on the crystal's structure and ground state.", "In our tests on compounds of Rh, Ir, Pd, Pt or Au with oxygen or a halogen, so narrow a gap in r²SCAN was typically 45 to 65% narrower than HSE06's, which may itself be too wide."]}, "run_times": {"this_property": ["HSE06 single point with band energies (12 atoms, 108 k-points, bands at 3 k-points): 53 s on 32 vCPUs (Intel Xeon).", "r²SCAN single point with independent-particle optics, 2 runs (12 atoms, 196 k-points): 54 s (1 k-point for the optics, 38 empty bands) and 12 min (66 empty bands, k·p interpolation between the k-points) on 4 vCPUs (Intel Xeon).", "Together these used 78 vCPU-minutes."]}}